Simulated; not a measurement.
{"formula": "ScFeRu2C", "space_group": "P4/mmm", "property": "Bader charges", "method": {"name": "r²SCAN, with Bader's analysis of the density", "program": "our DFT code", "known_error": "In our tests on over 100 crystals, our DFT code's and VASP's mean charges of an element differed by 0.01 e in the median, and by about 0.3 e at most, in perchlorates, where our DFT code's match a calculation with all the electrons."}, "notes": ["A Bader charge is not an oxidation state: in a salt it's usually smaller, and in an alloy it also counts how the atoms share the space.", "Our own script averages the atoms' charges, and gives any maximum of the density on a bond between two like atoms of a non-metal or metalloid to those atoms.", "Electrons between the atoms, as in an electride, count as an atom's unless the density has a maximum there.", "The remaining notes are on the crystal's structure and ground state.", "r²SCAN puts the magnetic metals Cr, Fe and Co too low in energy beside many of their compounds, so one that has been made can seem unstable, most of all where that element is among its competing phases.", "r²SCAN can give a metal moments that are too large, or that the real one lacks, and can choose the wrong order."], "values": {"mean_charges_e": {"Sc": 1.59, "Fe": 0.41, "Ru": -0.4, "C": -1.19}, "mean_basin_volumes_Å3": {"Sc": 9.9, "Fe": 11.8, "Ru": 17.4, "C": 8.2}}, "structure": {"cell": {"a": 4.113, "c": 3.82}, "sites": [["Sc", "1a", 0, 0, 0], ["Fe", "1c", 0.5, 0.5, 0], ["Ru", "2e", 0, 0.5, 0.5], ["C", "1d", 0.5, 0.5, 0.5]], "relaxed_in": "r²SCAN", "starting_structure": "a calculated one from the Alexandria database"}, "ground_state": {"method": "r²SCAN", "program": "our DFT code", "energy_above_hull_meV_per_atom": 38, "magnetic_order": "antiferromagnetic"}, "run_times": {"this_property": ["Our DFT code, r²SCAN single point with Bader charges (10 atoms, 648 k-points, spin-polarised): 1.8 min on 4 vCPUs (AMD EPYC)."]}}